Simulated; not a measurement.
{"formula": "La2PdP2", "space_group": "P6_3/mmc", "property": "Bader charges", "method": {"name": "r²SCAN, with Bader's analysis of the density", "program": "our DFT code", "known_error": "In our tests on over 100 crystals, our DFT code's and VASP's mean charges of an element differed by 0.01 e in the median, and by about 0.3 e at most, in perchlorates, where our DFT code's match a calculation with all the electrons."}, "notes": ["Sites are numbered by element in the order of the structure's list, and are given only where an element's atoms differ by 0.05 e or more.", "A Bader charge is not an oxidation state: in a salt it's usually smaller, and in an alloy it also counts how the atoms share the space.", "Our own script averages the atoms' charges, and gives any maximum of the density on a bond between two like atoms of a non-metal or metalloid to those atoms.", "Electrons between the atoms, as in an electride, count as an atom's unless the density has a maximum there."], "values": {"mean_charges_e": {"La": 1.69, "Pd": -0.57, "P": -1.41}, "charges_of_unlike_sites_e": {"P1": -1.73, "P2": -1.08}, "mean_basin_volumes_Å3": {"La": 21.8, "Pd": 20.1, "P": 27.8}}, "structure": {"cell": {"a": 4.28, "c": 15.035}, "sites": [["La", "4f", "1/3", "2/3", 0.6169], ["Pd", "2b", 0, 0, 0.25], ["P", "2a", 0, 0, 0], ["P", "2c", "1/3", "2/3", 0.25]], "relaxed_in": "r²SCAN", "starting_structure": "a calculated one, made by putting other elements into a structure from the Materials Project or the Crystallography Open Database and relaxing it with the learned potential PET-OMat"}, "ground_state": {"method": "r²SCAN", "program": "our DFT code", "energy_above_hull_meV_per_atom": 1, "magnetic_order": "none"}, "run_times": {"this_property": ["Our DFT code, r²SCAN single point with Bader charges (10 atoms, 576 k-points): 33 s on 4 vCPUs (AMD EPYC)."]}}